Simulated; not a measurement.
{"formula": "Zr2TiRu3", "space_group": "P4/mmm", "property": "plasma frequency and Fermi velocity", "method": {"name": "r²SCAN", "program": "The DFT code and BoltzTraP2 26.3.1", "known_error": "In our tests on 28 metals, its plasma frequencies missed the measured ones by 13% in the median and were mostly too high, most of all in the magnets Fe and FeSn, at 1.7 and 2.6 times the measured."}, "notes": ["BoltzTraP2 interpolated the bands from 484 irreducible k-points. The sums over the Fermi surface are at 300 K, without spin–orbit coupling. The plasma frequency is Drude's, unscreened. All electrons are taken to have one mean free path λ, which isn't calculated. Correlations that make electrons heavier are left out."], "values": {"plasma_frequency_eV": 4.52, "rms_fermi_velocity_1e5_m_per_s": 7.2, "resistivity_times_mean_free_path_1e-16_ohm_m2": 17.8, "lowest_plasma_frequency_eV": 4.43, "highest_plasma_frequency_eV": 4.56, "resistivity_times_mean_free_path_along_best_axis_1e-16_ohm_m2": 17.5, "resistivity_times_mean_free_path_along_worst_axis_1e-16_ohm_m2": 18.0}, "structure": {"cell": {"a": 3.196, "c": 9.605}, "sites": [["Zr", "2g", 0, 0, 0.3282], ["Ti", "1a", 0, 0, 0], ["Ru", "1d", 0.5, 0.5, 0.5], ["Ru", "2h", 0.5, 0.5, 0.1554]], "relaxed_in": "r²SCAN", "starting_structure": "a calculated one from the Alexandria database"}, "ground_state": {"method": "r²SCAN", "program": "dft", "energy_above_hull_meV_per_atom": 37, "magnetic_order": "none"}, "notes_on_the_results": {"notes": ["The plasma frequency is 4.56 eV in the ab plane and 4.43 along c, with a root mean square of 4.52. On their own k-mesh, these sums have 0.25 states per eV and atom at the Fermi level.", "The resistivity times λ is 18.0 × 10⁻¹⁶ Ω m² in the ab plane and 17.5 along c, with a harmonic mean of 17.8."]}, "run_times": {"this_property": ["r²SCAN single point with band energies, 4 runs (6 atoms, 432 k-points): from 12 s (bands at 84 k-points) to 29 s (bands at 320 k-points) on 4 vCPUs (AMD EPYC), summing to 84 s.", "r²SCAN single point with band energies (6 atoms, 432 k-points, bands at 484 k-points): 9 s on 16 vCPUs (AMD EPYC).", "BoltzTraP2, band interpolation and Boltzmann transport, 3 runs (6 atoms): from 11 s (8 bands, 84 irreducible k-points) to 13 s (8 bands, 216 irreducible k-points) on 4 vCPUs (AMD EPYC), summing to 35 s.", "Together these used 10 vCPU-minutes."]}}